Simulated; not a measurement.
{"formula": "Mg3Al2Si3O12", "space_group": "Ia-3d", "property": "the optical frequencies, with the atoms that move in each", "method": {"name": "lattice dynamics at Γ, starting from the crystal as relaxed in revPBE", "program": "our DFT code", "run_in": "revPBE", "as_run": ["Our DFT code calculated the vibrations at Γ by perturbation theory in revPBE, for the relaxed crystal."], "in_general": "The harmonic frequencies at the zone centre of the primitive cell are calculated in the ground state's own method and magnetic order, for a metal or an insulator. They leave out the longitudinal shift, anharmonicity and the rest of the zone, so they can't show that a crystal is stable. Against 15 or more crystals' measurements, r²SCAN's and HSE06's highest frequency was typically 2 or 3% off, more if soft. Our DFT code gives the force constants, or VASP the forces on displaced atoms, from which our own scripts take them. The scripts impose the crystal's symmetry and the acoustic sum rule, and find the modes."}, "notes": ["Our DFT code calculated the vibrations at Γ by perturbation theory in revPBE, for the relaxed crystal."], "values": {"lowest_optical_vibration_at_Γ_in_cm⁻¹": 88, "highest_vibration_at_Γ_without_the_longitudinal_shift_in_cm⁻¹": 1005}, "structure": {"cell": {"a": 11.65}, "sites": [["Mg", "24c", 0.125, 0, 0.25], ["Al", "16a", 0, 0, 0], ["Si", "24d", 0.375, 0, 0.25], ["O", "96h", 0.0327, 0.5495, 0.3465]], "relaxed_in": "revPBE", "starting_structure": "a measured one from the Crystallography Open Database"}, "notes_on_the_results": {"notes": ["Optical vibrations at Γ in cm⁻¹, each with the element that has the largest share of its kinetic energy: 88 (×3, 82% Mg), 98 (×3, 92% Mg), 101 (×3, 80% Mg), 130 (×3, 58% O), 134 (73% O), 135 (×3, 89% Mg), 156 (×3, 64% Mg), 161 (×3, 77% O), 174 (×3, 77% Mg), 185 (×3, 54% O), 192 (×3, 65% O), 195 (×3, 58% Mg), 196 (×2, 44% Mg), 197 (×2, 58% O), 201 (×3, 60% O), 208 (×3, 51% O), 220 (61% Mg), 242 (×3, 45% O), 250 (×3, 80% Mg), 251 (×3, 80% O), 259 (×3, 83% O), 270 (×3, 46% O), 270 (×3, 64% O), 275 (×2, 74% Mg), 286 (82% Mg), 288 (70% O), 288 (×2, 96% O), 293 (54% O), 300 (×3, 64% O), 304 (×3, 82% Mg), 310 (×3, 41% Mg), 315 (×2, 62% O), 316 (×3, 66% O), 322 (×3, 51% O), 326 (×3, 76% O), 326 (×2, 68% O), 328 (×3, 83% O), 329 (×3, 77% O), 334 (100% O), 351 (57% O), 351 (×2, 77% O), 352 (×2, 85% O), 356 (×3, 58% O), 358 (×3, 73% O), 359 (×3, 86% O), 372 (84% O), 376 (×3, 63% O), 394 (×3, 47% Al), 401 (×2, 52% O), 416 (82% O), 422 (×3, 59% O), 423 (×3, 61% Al), 434 (62% O), 446 (×3, 85% O), 449 (×3, 92% O), 459 (×3, 90% O), 468 (×3, 68% O), 471 (×2, 52% O), 476 (×3, 74% O), 485 (×3, 73% O), 486 (69% Al), 490 (×2, 98% O), 496 (×3, 47% O), 502 (×3, 48% O), 521 (×2, 79% O), 528 (100% O), 540 (×3, 87% O), 543 (×3, 50% O), 554 (62% O), 561 (×3, 91% O), 591 (×3, 71% O), 596 (×2, 74% O), 606 (×3, 64% O), 609 (×3, 80% O), 620 (×2, 62% O), 630 (×3, 62% O), 667 (69% O), 799 (×3, 61% O), 813 (×3, 57% O), 816 (×2, 100% O), 818 (×3, 59% O), 821 (×3, 76% O), 834 (×3, 94% O), 846 (×3, 61% O), 847 (×3, 58% O), 855 (98% O), 857 (×2, 91% O), 858 (×3, 67% O), 871 (100% O), 883 (×2, 56% O), 884 (×2, 53% O), 896 (×3, 70% O), 915 (×3, 59% O), 916 (×3, 68% O), 972 (64% O), 985 (57% O), 1005 (×3, 62% O). In a polar crystal these are the transverse frequencies.", "Each element's frequency in cm⁻¹, if one of its atoms moved in every primitive cell, all in step, with the other atoms held, as a root mean square over sites and directions: Mg 243, Al 429, Si 629 and O 545. The root mean square of all the frequencies at Γ, with the three acoustic ones as zero, is 515 cm⁻¹."]}, "run_times": {"this_calculation": ["Our DFT code, revPBE DFPT Γ-point phonons with their ground state (80 atoms, 3×3×3 k-mesh): 88 s on 16 vCPUs (AMD EPYC)."]}}